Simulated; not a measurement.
{"formula": "Mg30CoNbO32", "space_group": "P4/mmm", "property": "refractive index and optical absorption", "method": {"name": "r²SCAN+U by independent particles, moved to HSE06's gap, without excitons, local fields, phonons or spin–orbit coupling", "program": "dft", "known_error": "We have no test on magnets, and in our tests on 54 other crystals with direct gaps over 1.2 eV, it missed the refractive index measured below the gap by 3% on average."}, "notes": ["In a magnet one shift for all transitions is crude, and those within an ion's own shell, which colour many such crystals, are missing.", "The onsets share the error of HSE06's gap. In our tests on 44 magnetic insulators of 3d metals, HSE06 missed the measured gap, mostly an edge of absorption, by 0.7 eV on average, and was usually too wide.", "The remaining notes are on the crystal's structure and ground state.", "r²SCAN+U can choose the wrong magnetic order, or give one to a crystal that really has none."], "caution": "Some of these results are doubtful; see the notes after them.", "structure": {"cell": {"a": 8.445, "c": 8.468}, "sites": [["Mg", "1a", 0, 0, 0], ["Mg", "1c", 0.5, 0.5, 0], ["Mg", "2e", 0, 0.5, 0.5], ["Mg", "2f", 0, 0.5, 0], ["Mg", "4j", 0.2485, 0.2485, 0], ["Mg", "4k", 0.2413, 0.2413, 0.5], ["Mg", "8s", 0.2469, 0, 0.2514], ["Mg", "8t", 0.2463, 0.5, 0.246], ["Co", "1b", 0, 0, 0.5], ["Nb", "1d", 0.5, 0.5, 0.5], ["O", "2g", 0, 0, 0.2381], ["O", "2h", 0.5, 0.5, 0.2408], ["O", "4i", 0, 0.5, 0.2485], ["O", "4l", 0.2518, 0, 0], ["O", "4m", 0.2629, 0, 0.5], ["O", "4n", 0.2497, 0.5, 0], ["O", "4o", 0.2496, 0.5, 0.5], ["O", "8r", 0.2505, 0.2505, 0.2511]], "relaxed_in": "r²SCAN+U (U = 2.3 eV on Co)", "starting_structure": "a calculated one from the Materials Project"}, "values": {"refractive_index_at_long_wavelengths": 1.75, "electronic_permittivity": 3.07, "refractive_index_at_589_nm": 1.72, "refractive_index_at_589_nm_by_polarisation": {"across c": 1.7, "along c": 1.76}, "birefringence_at_long_wavelengths": 0.022, "birefringence_at_589_nm": 0.055, "abbe_number": null, "onset_of_direct_absorption_at_1_per_μm_eV": 1.8, "onset_above_band_gap_eV": 0.1, "onset_of_direct_absorption_at_10_per_μm_eV": 6.49, "direct_absorption_at_589_nm_per_μm": 0, "efficiency_of_an_ideal_solar_cell_0.5_μm_thick_by_direct_absorption_percent": 4.6}, "ground_state": {"method": "r²SCAN+U", "program": "dft", "energy_above_hull_meV_per_atom": 69, "magnetic_order": "ferrimagnetic"}, "notes_on_the_results": {"notes": ["Every transition is moved up by 0.84 eV, which makes the least direct gap 1.70 eV, as in HSE06. That is also its band gap, to within 0.02 eV. The calculated cell is nearly 32 copies of a smaller one, whose bands it folds together, so the least direct gap here may be an indirect gap of that smaller cell.", "The transition across r²SCAN+U's least direct gap, at M in this cell's folded zone, is forbidden or nearly so: its Kane energy 2|p|²/m is under 0.01 eV. No transition at that point up to 3.0 eV higher has a mean Kane energy of 1 eV.", "Some polarisation reaches 1 per μm at 1.79 eV, but from 3.69 to 5.45 eV none does, and only at 6.00 eV do they all. By axis, it is first reached at 1.79 eV across c and 6.00 eV along c. In between, the strongest absorption falls back to 0.00 per μm, at 2.09 eV.", "Up to 9 eV, the mean ε₂, smoothed by 0.1 eV, has a peak of 0.45 at 1.9 eV.", "The mean index rises by 0.2547 from 656 to 486 nm, for an Abbe number of 2.8, which doesn't count, since the crystal absorbs at or near those wavelengths.", "Sunlight (AM1.5G) offers 22.6 mA/cm² above the band gap of 1.69 eV, of which a film 500 nm thick on a mirror, with no reflection at its front, absorbs 3.7. With only the radiative loss of a perfect absorber with that gap, a film's efficiency would be 4.6%.", "A weaker band lies below the main absorption, and the onset at 1 per μm may be either's.", "HSE06 can hold up moments and open a false gap in a compound of a 4d or 5d metal that is really a metal, as many ruthenates and molybdates are.", "The remaining notes are on the crystal's structure and ground state.", "The lowest calculated mixture of competing phases rests on the fitted energy of Co, with which that metal's compounds are usually off by 0.1 eV for each of its atoms, and seldom by over 0.3. Alloys and other metal-rich compounds of Co are left out in r²SCAN+U, and one of them might lower the mixture.", "The crystal has moments on Nb, which has no U, and in our tests on such compounds the gap in r²SCAN+U was typically a third of HSE06's."]}, "run_times": {"this_property": ["HSE06 single point with band energies (64 atoms, 8 k-points, bands at 3 k-points, spin-polarised): 82 s on 32 vCPUs (Intel Xeon).", "r²SCAN+U single point with independent-particle optics (64 atoms, 150 k-points, 421 bands, k·p interpolation between the k-points, spin-polarised): 5.6 min on 16 vCPUs (Intel Xeon).", "r²SCAN+U single point with independent-particle optics (64 atoms, 150 k-points, 1 k-point for the optics, 86 empty bands, spin-polarised): 4.2 min on 16 vCPUs (Intel Xeon).", "Together these used 3.3 vCPU-hours."]}}